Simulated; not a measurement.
{"formula": "Pb2ZrTiO6", "space_group": "P4mm", "property": "elastic stiffness", "method": {"name": "r²SCAN, from the stresses under strains of about 1% with the atoms relaxed, at 0 K", "program": "dft", "known_error": "In our tests of r²SCAN on semiconductors and insulators without moments, the bulk modulus was typically 6% from the measured one (167 crystals), and the shear modulus 4%, mostly too high (57)."}, "notes": ["The constants are the independent ones, in Voigt's notation, with x along a and y in the plane of a and b.", "The first three moduli are a polycrystal's, as Hill's means of Reuss's and Voigt's bounds, and they give the sound speeds and the Debye temperature. The hydrostatic bulk modulus is a single crystal's, in the limit of zero pressure. The minimum conductivity is Cahill's estimate of what vibrations alone would carry in the same solid fully disordered, at high temperature, and isn't the crystal's.", "An elastically stable crystal can still have unstable vibrations.", "The values leave out spin–orbit coupling.", "The remaining notes are on the crystal's structure and ground state.", "The gap in r²SCAN is typically 20 to 30% too narrow, by our tests.", "With spin–orbit coupling a gap in r²SCAN is usually too narrow, so it needn't be nearer the real one than the gap without."], "structure": {"cell": {"a": 5.646, "c": 4.325}, "sites": [["Pb", "2c", 0.5, 0, 0], ["Zr", "1a", 0, 0, 0.4383], ["Ti", "1b", 0.5, 0.5, 0.4484], ["O", "1a", 0, 0, 0.8945], ["O", "1b", 0.5, 0.5, 0.8512], ["O", "4d", 0.2583, 0.2583, 0.3533]], "relaxed_in": "r²SCAN", "starting_structure": "a calculated one from the Materials Project"}, "values": {"bulk_modulus_GPa": 108, "shear_modulus_GPa": 47.2, "young_modulus_GPa": 124, "poisson_ratio": 0.31, "elastically_stable": true, "elastic_constants_GPa": {"C11": 253, "C12": 75.2, "C13": 82.0, "C33": 97.6, "C44": 35.0, "C66": 73.7}, "density_g_per_cm3": 7.82, "hydrostatic_bulk_modulus_GPa": 95.1, "bulk_modulus_bounds_GPa": [95.1, 120], "shear_modulus_bounds_GPa": [41.4, 53.0], "universal_anisotropy_index": 1.7, "bulk_over_shear_modulus": 2.28, "young_moduli_along_x_y_z_GPa": [184, 184, 56.6], "linear_compressibilities_along_x_y_z_per_TPa": [0.84, 0.84, 8.84], "longitudinal_sound_speed_km_per_s": 4.67, "transverse_sound_speed_km_per_s": 2.46, "mean_sound_speed_km_per_s": 2.75, "debye_temperature_K": 341, "minimum_lattice_thermal_conductivity_W_per_m_K": 0.93}, "measured": ["Measured on PbZr0.5Ti0.5O3 (alloy): bulk modulus 76 GPa (ceramic, sample possibly porous).", "Measured on PbZr0.5Ti0.5O3 (alloy): shear modulus 30 GPa (ceramic, sample possibly porous)."], "ground_state": {"method": "r²SCAN", "program": "dft", "energy_above_hull_meV_per_atom": 21, "magnetic_order": "none"}, "notes_on_the_results": {"notes": ["The remaining notes are on the crystal's structure and ground state.", "The crystal's relaxation began in space group P1 with 10 atoms in the primitive cell, and ended within 0.03 Å of the higher symmetry of space group P4mm."]}, "run_times": {"this_property": ["r²SCAN relaxation in a fixed cell for the elastic constants, 13 runs (10 atoms, 128 k-points): from 8 s (1 step) to 27 s (8 steps) on 16 vCPUs (AMD EPYC), summing to 3.6 min."]}}